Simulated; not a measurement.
{"formula": "TmMo2O7F", "space_group": "P2/c", "property": "Bader charges", "method": {"name": "r²SCAN, with Bader's analysis of the density", "program": "our DFT code", "known_error": "In our tests on ten compounds of lanthanides with 4f in the core, our DFT code's charge on the lanthanide was 0.03 to 0.08 e higher than VASP's, and no other element's differed by more."}, "notes": ["Sites are numbered by element in the order of the structure's list, and are given only where an element's atoms differ by 0.05 e or more.", "A Bader charge is not an oxidation state: in a salt it's usually smaller, and in an alloy it also counts how the atoms share the space.", "Our own script averages the atoms' charges, and gives any maximum of the density on a bond between two like atoms of a non-metal or metalloid to those atoms.", "The remaining notes are on the crystal's structure and ground state.", "Tm is calculated as trivalent, with its 4f electrons held in the core, so their moment and levels are left out. Its PAW file is pslibrary's, regenerated with an added f projector that was set by agreement with VASP.", "Tm's empty 4f level may really lie below the conduction band, and narrow the gap.", "The gap in r²SCAN is usually too narrow, unless a real 4f level lies inside it."], "values": {"mean_charges_e": {"Tm": 2.34, "Mo": 2.82, "O": -1.03, "F": -0.79}, "charges_of_unlike_sites_e": {"O1": -1.16, "O2": -1.14, "O3": -0.98, "O4": -0.89}, "mean_basin_volumes_Å3": {"Tm": 11.9, "Mo": 9.4, "O": 14.9, "F": 16.7}}, "structure": {"cell": {"a": 4.211, "b": 6.498, "c": 11.312, "beta": 90.44}, "sites": [["Tm", "2e", 0, 0.2069, 0.25], ["Mo", "4g", 0.0978, 0.3264, 0.5938], ["O", "2e", 0, 0.5614, 0.25], ["O", "4g", 0.0007, 0.3488, 0.0663], ["O", "4g", 0.0174, 0.0715, 0.6292], ["O", "4g", 0.4976, 0.3397, 0.9033], ["F", "2f", 0.5, 0.206, 0.25]], "relaxed_in": "r²SCAN", "starting_structure": "a calculated one from the Open Quantum Materials Database"}, "ground_state": {"method": "r²SCAN", "program": "our DFT code", "energy_above_hull_meV_per_atom": 0, "magnetic_order_without_4f_moments": "none"}, "notes_on_the_results": {"notes": ["The basins leave out 2% of the cell, where the density is under 0.001 electrons per bohr³."]}, "run_times": {"this_property": ["Our DFT code, r²SCAN single point with Bader charges (22 atoms, 120 k-points): 19 s on 16 vCPUs (Intel Xeon)."]}}